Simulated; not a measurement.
{"formula": "RbLiAc2O4", "space_group": "Cmcm", "property": "spin–orbit splittings at the band edges", "method": {"name": "r²SCAN with spin–orbit coupling", "program": "dft", "known_error": "In our tests on 11 semiconductors with no atom heavier than tellurium, r²SCAN's split-off energies were typically 5% under the measured ones (in Carrier and Wei, arXiv:cond-mat/0403409), while its gaps are usually too narrow, and its spin splittings have had only one test against measurement (Sakano et al., arXiv:1205.3005)."}, "notes": ["The bands, and so the gap, were made self-consistent with spin–orbit coupling, with no atom moved.", "The crystal has an inversion, which with time reversal keeps every level twofold, so no band's spins are split.", "Coordinates of k are in the reciprocal axes of the conventional cell.", "The remaining notes are on the crystal's structure and ground state.", "The gap in r²SCAN is typically 20 to 30% too narrow, by our tests.", "With spin–orbit coupling a gap in r²SCAN is usually too narrow, so it needn't be nearer the real one than the gap without."], "structure": {"cell": {"a": 3.835, "b": 12.821, "c": 12.322}, "sites": [["Rb", "4c", 0, 0.0993, 0.25], ["Li", "4c", 0, 0.8134, 0.25], ["Ac", "8f", 0, 0.3684, 0.0572], ["O", "4a", 0, 0, 0], ["O", "4c", 0, 0.3978, 0.25], ["O", "8f", 0, 0.2482, 0.6056]], "relaxed_in": "r²SCAN", "starting_structure": "a calculated one from the Alexandria database"}, "values": {"r²SCAN_gap_without_the_coupling_eV": 3.51, "r²SCAN_gap_with_the_coupling_eV": 3.3, "valence_top_at": "zone-boundary point k = (0.5, 0.5, 0)", "conduction_bottom_at": "Γ", "valence_spin_splitting_meV": 0, "valence_spin_splitting_coefficient_α_eV_Å": 0, "conduction_spin_splitting_meV": 0, "conduction_spin_splitting_coefficient_α_eV_Å": 0}, "ground_state": {"method": "r²SCAN", "program": "dft", "energy_above_hull_meV_per_atom": 30, "magnetic_order": "none"}, "notes_on_the_results": {"notes": ["Without the coupling, the valence edge at the zone-boundary point k = (0.5, 0.5, 0) has three levels within 269 meV. With it, the second pair of levels there lies 134 meV lower than the first, and the third 373 meV lower. The closest fit to one threefold level has a split-off energy of 239 meV. That doesn't count as a value, since without the coupling another level lies only 47 meV beyond them, and may be among those pairs.", "Without the coupling, the conduction edge isn't a threefold level that lies clear of the other bands, so it gets no split-off energy."]}, "run_times": {"this_property": ["r²SCAN+SOC single point with band energies (16 atoms, 40 k-points, with a search for the band edges over many further k-points): 6.6 min on 16 vCPUs (Intel Xeon)."]}}